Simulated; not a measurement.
{"formula": "NaMnSb", "space_group": "P4/nmm", "property": "phonon spectrum", "method": {"name": "harmonic phonons by finite displacements in r²SCAN", "program": "The DFT code for the forces and phonopy 4.13 for the interpolation, with our own scripts for the force constants and sums", "known_error": "In our tests of r²SCAN on magnetic insulators, mostly with a U, the highest optical frequency at Γ, without any longitudinal shift, was typically 1% from the measured one and at worst 35% (17 crystals), and the entropy, which lacks the spins' part, up to 22% too low (4)."}, "notes": ["The force constants are from frozen waves at 6 distinct wavevectors, on a superlattice that is at least 8 Å across.", "The LO–TO splitting is from Born charges and ε∞ found by perturbation theory with PBEsol+U, on the crystal as relaxed in PBEsol+U, with a U of 3.9 eV on Mn, so the longitudinal modes and the highest frequency are less sure than the rest.", "The optical frequencies at Γ are without the shift of the longitudinal modes.", "On a superlattice under 10 Å across the displacements may be off by 5% or more, since it has few of the long waves on which they rest.", "The sums over the modes are given whether or not the crystal survives to each temperature, and leave out anharmonicity, thermal expansion and the spins' part.", "An instability between the calculated wavevectors could be missed, as could a weak one to a uniform strain.", "The Debye temperature is that of a Debye spectrum with the same mean frequency, and can lie far from the usual one, which rests on the sound waves.", "The dispersion's lines are in the reciprocal axes of the conventional cell, and run from Γ up to the wave that doubles the primitive cell. A point with * is interpolated, which is least sure for the lowest branches, and can make a real mode imaginary. At ζ = 0 the longitudinal modes have their shift for that direction. On a superlattice under 10 Å across, a low mode with * can be off by half or more, as one was in our test of HfVGe.", "The values leave out spin–orbit coupling.", "The remaining notes are on the crystal's structure and ground state.", "r²SCAN can choose the wrong magnetic order, or give one to a crystal that really has none."], "caution": "The crystal's structure or ground state is in some doubt; see the notes after the results.", "values": {"has_imaginary_modes": false, "highest_frequency_cm-1": 218, "optical_frequencies_at_gamma_cm-1": [74, 74, 124, 124, 127, 133, 133, 142, 153, 159, 178, 178, 181, 181, 213], "highest_longitudinal_frequency_at_gamma_cm-1": 215, "frequencies_at_zone_boundary_cm-1": {"Z": [30, 30, 58, 71, 71, 110, 120, 120, 137, 137, 151, 159, 175, 178, 178, 180, 180, 218], "R": [60, 60, 66, 66, 116, 116, 122, 122, 125, 125, 157, 157, 173, 173, 177, 177, 201, 201], "X": [66, 66, 71, 71, 114, 114, 125, 125, 127, 127, 148, 148, 172, 172, 176, 176, 200, 200], "A": [73, 73, 83, 83, 99, 99, 134, 134, 139, 139, 149, 149, 150, 150, 183, 183, 197, 197], "M": [75, 75, 83, 83, 112, 112, 115, 115, 141, 141, 149, 149, 151, 151, 181, 181, 198, 198]}, "dispersion_cm-1": {"(ζ, 0, 0)": {"ζ = 0": [0, 0, 0, 74, 74, 124, 127, 133, 133, 133, 142, 153, 159, 178, 181, 181, 198, 213], "ζ = 1/8*": [20, 20, 34, 75, 80, 124, 124, 130, 132, 133, 146, 154, 159, 177, 180, 180, 198, 212], "ζ = 1/4*": [38, 40, 62, 75, 93, 117, 125, 126, 129, 130, 150, 151, 163, 176, 178, 179, 198, 207], "ζ = 3/8*": [54, 57, 73, 76, 106, 114, 125, 126, 127, 128, 147, 150, 168, 175, 176, 178, 199, 203], "ζ = 1/2": [66, 66, 71, 71, 114, 114, 125, 125, 127, 127, 148, 148, 172, 172, 176, 176, 200, 200]}, "(ζ, ζ, 0)": {"ζ = 0": [0, 0, 0, 74, 74, 124, 127, 133, 133, 133, 142, 153, 159, 178, 181, 181, 198, 213], "ζ = 1/8*": [28, 31, 44, 80, 81, 122, 122, 126, 133, 134, 146, 156, 156, 179, 181, 182, 196, 210], "ζ = 1/4*": [52, 57, 74, 87, 93, 118, 118, 122, 132, 136, 145, 150, 157, 172, 184, 185, 194, 202], "ζ = 3/8*": [71, 71, 82, 83, 107, 115, 116, 120, 140, 141, 143, 148, 148, 162, 183, 184, 197, 198], "ζ = 1/2": [75, 75, 83, 83, 112, 112, 115, 115, 141, 141, 149, 149, 151, 151, 181, 181, 198, 198]}, "(0, 0, ζ)": {"ζ = 0": [0, 0, 0, 74, 74, 124, 124, 127, 133, 133, 153, 159, 174, 178, 178, 181, 181, 215], "ζ = 1/8*": [11, 11, 20, 74, 74, 123, 123, 126, 134, 134, 152, 159, 174, 178, 178, 181, 181, 216], "ζ = 1/4*": [20, 20, 38, 73, 73, 121, 121, 121, 135, 135, 151, 159, 174, 178, 178, 181, 181, 216], "ζ = 3/8*": [27, 27, 52, 71, 71, 114, 120, 120, 136, 136, 151, 159, 175, 178, 178, 181, 181, 217], "ζ = 1/2": [30, 30, 58, 71, 71, 110, 120, 120, 137, 137, 151, 159, 175, 178, 178, 180, 180, 218]}}, "density_of_states": {"bin_width_cm-1": 20, "percent_of_modes": [0, 2, 5, 13, 5, 10, 20, 15, 10, 16, 4]}, "mean_frequency_cm-1": 132, "mean_frequency_by_element_cm-1": {"Na": 135, "Mn": 155, "Sb": 107}, "debye_temperature_of_the_mean_frequency_K": 253, "widest_gap_cm-1": 0, "zero_point_energy_meV_per_atom": 24.6, "vibrational_free_energy_meV_per_atom": {"50 K": 24, "100 K": 19, "200 K": -5, "298 K": -39, "600 K": -190, "1000 K": -449}, "vibrational_entropy_J_per_K_mol_atoms": {"50 K": 4.8, "100 K": 14.6, "200 K": 29.2, "298 K": 38.6, "600 K": 55.7, "1000 K": 68.4}, "isochoric_heat_capacity_J_per_K_mol_atoms": {"50 K": 9.5, "100 K": 18.4, "200 K": 23.0, "298 K": 24.0, "600 K": 24.7, "1000 K": 24.9}, "isochoric_specific_heat_at_298_K_J_per_g_K": 0.361, "mean_on_site_force_constant_N_per_m": {"Na": 25, "Mn": 85, "Sb": 99}, "rms_displacement_along_one_axis_at_298_K_Å": {"Na": 0.149, "Mn": 0.109, "Sb": 0.105}, "rms_displacement_along_one_axis_at_0_K_Å": {"Na": 0.076, "Mn": 0.049, "Sb": 0.04}, "rms_displacement_by_axis_at_298_K_Å": {"Na": {"c": 0.142, "perpendicular to c": 0.152}, "Mn": {"c": 0.111, "perpendicular to c": 0.109}, "Sb": {"c": 0.106, "perpendicular to c": 0.104}}}, "structure": {"origin_choice": 2, "cell": {"a": 4.45, "c": 7.487}, "sites": [["Na", "2c", 0.25, 0.25, 0.348], ["Mn", "2a", 0.75, 0.25, 0], ["Sb", "2c", 0.25, 0.25, 0.7798]], "relaxed_in": "r²SCAN", "starting_structure": "a calculated one from the Materials Project"}, "ground_state": {"method": "r²SCAN", "program": "dft", "energy_above_hull_meV_per_atom": 0, "magnetic_order": "antiferromagnetic"}, "notes_on_the_results": {"notes": ["The zone's boundary is listed only where a wave doubles the cell. The softest mode there has 64% of its kinetic energy on Sb and 30% on Mn, and moves the atoms mostly perpendicular to c.", "The spectrum has no gap wider than 6 cm⁻¹.", "The forces are those of its calculated antiferromagnetic order at 0 K.", "The remaining notes are on the crystal's structure and ground state.", "Without a U, the gap in r²SCAN of a compound with moments on an open d shell can be several times too narrow."]}, "run_times": {"this_property": ["r²SCAN single point (6 atoms, 512 k-points, spin-polarised): 28 s on 4 vCPUs (AMD EPYC).", "r²SCAN single point, 19 runs (spin-polarised): from 30 s (6 atoms, 512 k-points) to 65 s (12 atoms, 256 k-points) on 16 vCPUs (AMD EPYC), summing to 15 min.", "PBEsol+U single point, 3 runs (6 atoms, spin-polarised): from 5 s (75 k-points) to 13 s (288 k-points) on 4 vCPUs (AMD EPYC), summing to 30 s.", "PBEsol+U relaxation (6 atoms, 128 k-points, spin-polarised, 5 steps): 14 s on 4 vCPUs (AMD EPYC).", "PBEsol+U single point with band energies, 6 runs (6 atoms, 294 k-points, spin-polarised): from 10 s (bands at 6 k-points) to 24 s (bands at 98 k-points) on 4 vCPUs (AMD EPYC), summing to 82 s.", "PBEsol+U DFPT permittivity and Born charges with their ground state (6 atoms, 150 k-points, 600-point k-mesh for the density and further k-points of its own for the field's response, spin-polarised): 62 s on 16 vCPUs (AMD EPYC).", "phonopy, phonon spectrum and thermal properties from given force constants (6 atoms): 2 s on 4 vCPUs (AMD EPYC).", "phonopy, phonon density of states from given force constants (6 atoms): 2 s on 4 vCPUs (AMD EPYC).", "phonopy, phonon dispersion from given force constants (6 atoms): 1 s on 4 vCPUs (AMD EPYC).", "Together these used 4.6 vCPU-hours."]}}